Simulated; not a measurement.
{"formula": "Fe6IrGe", "space_group": "P4/mmm", "property": "magnetocrystalline anisotropy and orbital moments", "method": {"name": "r²SCAN with spin–orbit coupling, in the projected form, by second variation, summed by tetrahedra, without the spins' canting", "program": "dft", "known_error": "On 20 ferromagnetic metals in our tests, given their measured structures and orders, it had the measured easy direction for 16 and the anisotropy constant within a factor of two for 10, but another order can reverse its sign. r²SCAN has no unique form for spins that can tilt. On 60 random magnets with small cells, in the DFT code but with smearing, older PAW data and coarser k-meshes, the spin–orbit part in its multicollinear form, which we trust less, differed from the projected form's by a median of 21%, and had the other sign for 6."}, "notes": ["With so heavy an element, second variation can be a third off a self-consistent result.", "The anisotropy is for 0 K, and includes the dipolar energy. We haven't tested the orbital moments against measurements.", "An element's sites are numbered as they come in the structure.", "The remaining notes are on the crystal's structure and ground state.", "r²SCAN puts the magnetic metals Cr, Fe and Co too low in energy beside many of their compounds, so one that has been made can seem unstable, most of all where that element is among its competing phases.", "The magnetic orders were compared without spin–orbit coupling, which is strong on Ir, and can change which is lowest.", "r²SCAN can give a metal moments that are too large, or that the real one lacks, and can choose the wrong order."], "values": {"anisotropy_constant_MJ_per_m3": -0.72, "anisotropy_energy_meV_per_magnetic_atom": -0.075, "easy_plane_at_right_angles_to": "c", "direction_is_clear_of_the_k_point_error": true, "field_that_turns_it_out_of_the_plane_T": 0.89, "spin_magnetisation_T": 2.03, "orbital_moments_μB": {"spins along c": {"Fe1": 0.05, "Fe2": 0.064, "Fe3": 0.093, "Ir": 0.111}, "spins along a": {"Fe1": 0.066, "Fe2": 0.053, "Fe3": 0.094, "Ir": 0.117}}}, "structure": {"cell": {"a": 4.152, "c": 5.831}, "sites": [["Fe", "1a", 0, 0, 0], ["Fe", "1d", 0.5, 0.5, 0.5], ["Fe", "4i", 0, 0.5, 0.2507], ["Ir", "1b", 0, 0, 0.5], ["Ge", "1c", 0.5, 0.5, 0]], "relaxed_in": "r²SCAN", "starting_structure": "a calculated one from the Open Quantum Materials Database"}, "ground_state": {"method": "r²SCAN", "program": "dft", "energy_above_hull_meV_per_atom": 50, "magnetic_order": "ferromagnetic"}, "notes_on_the_results": {"notes": ["Spin–orbit coupling is added to the collinear state by second variation. In r²SCAN the spin moments within atomic spheres are Fe1 2.79, Fe2 2.85, Fe3 2.90, Ir 0.97, Ge −0.07 μB. The magnetic atoms are taken to be those of Fe1, Fe2 and Fe3.", "The spins lie in the plane at right angles to c. Along c they cost 0.075 meV per magnetic atom more, so K = −0.72 MJ/m³, to within about 0.11 from the k-points and how they are summed.", "In meV per magnetic atom, the energy along a less that along c is made of −0.059 from spin–orbit coupling in second variation with smearing, −0.017 from removing the smearing and +0.000 from the dipolar fields between the atoms (without a sample's shape). Half the change in each element's spin–orbit energy is Fe +0.022, Ir −0.047, Ge +0.004. That splits what two elements cause together equally between them, and would add up to the first part if second order were exact. Here the shares add up to −0.021, which is far from it, so they are at best a rough guide to which element causes the anisotropy.", "Orbital moments are means over a site's atoms, projected on orthogonalised (Löwdin) atomic orbitals, in second variation, and positive where parallel to the atom's spin.", "As a magnet it has no easy axis, and so no magnetic hardness.", "The dipolar part is summed over the spin density of the run without spin–orbit coupling. It leaves out each atom's field on itself, taking an atom to be all the points that lie nearest to it.", "In its projected form, r²SCAN sees the spin density only along the direction that is being tested, so a tilt of the spins away from that direction has no exchange field. Symmetry lets the spins cant when they lie along some of these directions. The projected form leaves out the energy of that canting, which can exceed the whole anisotropy, and reverse its sign.", "By the DFT code's own check, second variation's spin–orbit part may be off even in sign, through terms of higher order in the coupling or too coarse a k-mesh.", "The finest k-mesh has 15,309 points. The directions' energies are summed on it by tetrahedra, which have no smearing but converge more slowly with the k-mesh. The density, the spin and orbital moments and the elements' shares have a Gaussian smearing of 0.1 eV. The PAW data and the cutoff, of 627 eV, are the defaults of the DFT code."]}, "run_times": {"this_property": ["r²SCAN single point (8 atoms, 567 k-points, spin-polarised): 21 s on 4 vCPUs (Intel Xeon).", "NumPy and SciPy, dipolar sum over the spin density: 3 s on 4 vCPUs (Intel Xeon).", "r²SCAN single point with force-theorem magnetic anisotropy, continued from the converged state, 2 runs (8 atoms, 567 k-points, spin-polarised): 4.3 min (4,536-point k-mesh for the non-self-consistent bands) and 8.0 min (15,309-point k-mesh for the non-self-consistent bands) on 4 vCPUs (Intel Xeon).", "Together these used 51 vCPU-minutes."]}}